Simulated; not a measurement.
{"formula": "Rh3Tl2S2", "space_group": "R-3m", "property": "phonon-limited electrical resistivity", "method": {"name": "Harmonic phonons and their coupling to the electrons by linear response in PBEsol, with spin–orbit coupling, and then the Boltzmann equation, whose result our own script scales to the converged plasma energy", "program": "dft", "known_error": "In our tests on 16 heavy metals it gave 0.6 to 1.3 times the measured resistivities, and typically 0.85 times."}, "notes": ["The mesh of phonons stands for a supercell 11 Å wide. The electrons' smearing of 0.4 eV, with which the phonons were calculated, can hide a weak charge-density wave. For the sums over the Fermi surface, the phonons and their coupling were interpolated onto a much denser mesh.", "The resistivity that is given without an axis is the inverse of the conductivity's mean over directions, the mean free path is a mean too, and the plasma energy a root mean square.", "In our tests on 19 superconductors, which were without spin–orbit coupling, λ in PBEsol missed the value inferred from experiment by a factor of 1.4 on average.", "It's in PBEsol since we don't run r²SCAN's linear response with spin–orbit coupling."], "caution": "Some of these results are doubtful; see the notes after them.", "values": {"resistivity_300K_microohm_cm": 100, "resistivity_by_axis_300K_microohm_cm": {"a": 110, "c": 83}, "resistivity_rise_300K_percent_per_K": 0.35, "resistivity_77K_microohm_cm": 19, "resistivity_of_8nm_wire_along_best_of_three_axes_300K_microohm_cm": 98, "current_weighted_mean_free_path_300K_nm": 2.2, "drude_lifetime_300K_fs": 5.9, "electronic_thermal_conductivity_by_wiedemann_franz_300K_W_per_m_K": 7.2, "plasma_energy_eV": 2.9, "plasma_energy_by_axis_eV": {"a": 2.7, "c": 3.1}, "root_mean_square_fermi_speed_1e6_m_per_s": 0.28, "states_of_both_spins_at_fermi_level_per_eV_per_atom": 0.72, "electron_phonon_coupling_lambda": 0.76, "transport_electron_phonon_coupling": 0.79, "phonon_energy_below_which_half_of_the_transport_coupling_lies_meV": 11, "phonon_energy_below_which_half_of_the_resistivity_at_77K_lies_meV": 9.7}, "structure": {"cell": {"a": 5.689, "c": 14.077}, "sites": [["Rh", "9d", 0.5, 0, 0.5], ["Tl", "3a", 0, 0, 0], ["Tl", "3b", 0, 0, 0.5], ["S", "6c", 0, 0, 0.2805]], "relaxed_in": "r²SCAN", "starting_structure": "a calculated one from the Materials Project"}, "ground_state": {"method": "r²SCAN", "program": "dft", "energy_above_hull_meV_per_atom": 0, "magnetic_order": "none"}, "notes_on_the_results": {"notes": ["The values aren't for the structure given, but for the one to which it relaxes again in PBEsol without spin–orbit coupling, where its volume is 3.0% smaller.", "The density of states is averaged over much less than 0.1 eV, and a mean over that range differs from it.", "In μΩ cm, the resistivity is 1207 times the transport coupling, λ_tr, over the square of the plasma energy in eV, times 0.97 for how fully 300 K excites the phonons, and times 0.91 for the rest: the current favours the states that scatter least, and the bands change within kT of the Fermi level. The rise with temperature and the value at 77 K are by Ziman's formula, which at 77 K lay 10 to 80% above the full Boltzmann equation in our tests.", "The mean free path is so short that a real crystal's resistivity would begin to saturate, below the value given. The wire is a square one along c, the best of three directions at right angles, whose walls scatter every electron diffusely. Wires in other directions may differ: in our two tests on cubic metals, they gave up to 7% more in NiAl, and about twice as much in ReO₃.", "The mean free path isn't scaled to the converged plasma energy, and its convergence with the mesh for the Fermi surface wasn't checked. With an eighth of the points on the mesh for the Fermi surface, the resistivity comes out within 1%, and the wire's differs by 1%. The full mesh's density of states is within 3% of the converged one. The phonons' own mesh wasn't refined.", "The Fermi level lies on a narrow peak, where the density of states is 25% above its mean over about 0.2 eV either way. The smeared phonons don't feel that peak, and scattering would wash it out, so λ may be too high. Spin fluctuations are left out, and if they are strong here they would add to the resistivity."]}, "run_times": {"this_property": ["PBEsol single point, 2 runs (7 atoms): 5 s (4×4×4 k-mesh) and 10 s (9×9×9 k-mesh) on 4 vCPUs (Intel Xeon).", "PBEsol relaxation (7 atoms, 7×7×7 k-mesh, 5 steps): 13 s on 4 vCPUs (Intel Xeon).", "PBEsol+SOC DFPT electron–phonon coupling with its ground state, Boltzmann resistivity and Eliashberg equations (7 atoms, 6×6×6 k-mesh, 2×2×2 q-mesh, 16×16×16 fine k- and q-mesh): 26 min on 60 vCPUs (Intel Xeon).", "Together these used 27 vCPU-hours."]}}